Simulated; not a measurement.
{"formula": "Sr2MgSbO6", "space_group": "R-3", "property": "magnetic ordering temperature, exchange couplings and magnons", "method": {"name": "r²SCAN linear response, with a classical Monte Carlo", "program": "The DFT code and UppASD 6.0.2"}, "notes": ["These values belong to the calculated collinear order, which may well not be the real one, and another order would have others.", "The spins are turned slightly, with all the electrons free to relax, and the energy is mapped on E = −Σ J e·e over pairs of unit vectors, so a positive J favours parallel spins.", "The Curie–Weiss temperature is much rougher than an ordering temperature, and can have the wrong sign where couplings compete.", "A coupling's neighbours are the number of such pairs that an atom of its first site has, on average.", "The values leave out spin–orbit coupling.", "The remaining notes are on the crystal's structure and ground state.", "r²SCAN can give a metal moments that are too large, or that the real one lacks, and can choose the wrong order."], "caution": "Some of these results are doubtful; see the notes after them.", "values": {"curie_temperature_K": 117, "mean_field_temperature_K": 170, "curie_weiss_temperature_K": 170, "model_keeps_the_order": true, "magnon_bandwidth_meV": 749, "spin_wave_stiffness_meV_Å2": 564, "exchange_stiffness_pJ_per_m": 1.8, "mean_spins_with_what_they_induce_μB": {"O": 0.17}, "chief_couplings": [{"pair": "O–O", "distance_Å": 2.77, "neighbours": 2, "J_meV": 4.7}, {"pair": "O–O", "distance_Å": 2.79, "neighbours": 2, "J_meV": 3.9}, {"pair": "O–O", "distance_Å": 2.88, "neighbours": 2, "J_meV": 3.9}, {"pair": "O–O", "distance_Å": 2.91, "neighbours": 2, "J_meV": 2.8}, {"pair": "O–O", "distance_Å": 3.74, "neighbours": 2, "J_meV": 1.4}, {"pair": "O–O", "distance_Å": 3.93, "neighbours": 1, "J_meV": 9.7}, {"pair": "O–O", "distance_Å": 4.26, "neighbours": 2, "J_meV": {"from": 1.4, "to": 1.8}}, {"pair": "O–O", "distance_Å": 4.79, "neighbours": 6, "J_meV": -0.9}]}, "structure": {"cell": {"a": 5.663, "c": 13.779}, "sites": [["Sr", "6c", 0, 0, 0.2499], ["Mg", "3a", 0, 0, 0], ["Sb", "3b", 0, 0, 0.5], ["O", "18f", 0.0071, 0.4711, 0.2485]], "relaxed_in": "r²SCAN", "starting_structure": "a calculated one from the Alexandria database"}, "ground_state": {"method": "r²SCAN", "program": "dft", "energy_above_hull_meV_per_atom": 36, "magnetic_order": "ferromagnetic"}, "notes_on_the_results": {"notes": ["No d or f shell in it has a moment of over 0.25 μB, so the model takes the atoms with the largest moments for its spins. Such moments needn't act as rigid spins, so its temperatures may be far off.", "An oxide or a halide without a gap is often a false metal, whose couplings can be far from the real crystal's.", "In this calculation it is a metal.", "All of one atom's couplings add up to: O +43.9 meV. The model fades them out between 12 and 24 Å, and each sum is of the faded ones, though the chief couplings are given whole.", "In the model this order is stable against every small turn, so no spiral, canting or other order lies lower.", "Moments this small change their size as they turn, which the model leaves out, so the temperatures may be wrong by a factor of two or more. Couplings that oppose this order cancel 35% of those that favour it. The Monte Carlo's figure is sensitive to errors in that share.", "The magnons are from linear spin-wave theory without anisotropy. Their stiffness is the geometric mean of three principal values that run from 510 to 680 meV Å². The higher magnons would be broadened by the electrons' spin flips. The model holds these small moments at a fixed size, so its magnons may be far off.", "The response is on a k-mesh of 729 points, with a smearing of 0.1 eV.", "A metal's distant couplings converge slowly. In our test on 142 metals of up to 16 atoms, by the force theorem, a k-mesh 1.5 times as fine, with the couplings faded out by 36 Å, changed the mean-field temperature by a median 1%. It changed those stiffnesses and magnon speeds that we would give as values by a median 3%, and one in ten by over 14%, and it reversed the order's stability against small turns in 9 of the metals.", "The remaining notes are on the crystal's structure and ground state.", "The crystal's relaxation began in space group P-1 with 10 atoms in the primitive cell, and ended within 0.03 Å of the higher symmetry of space group R-3.", "The crystal's carriers and moments are those of holes in its anions' p bands. A functional without exact exchange spreads such holes too far, and so can a hybrid on the same symmetric structure. A real crystal would probably trap them, on single anions or in bonds between two, and not be a magnetic metal."]}, "run_times": {"this_property": ["r²SCAN single point (10 atoms, 5×5×5 k-mesh, spin-polarised, light settings): 6 s on 16 vCPUs (AMD EPYC).", "r²SCAN single point with exchange couplings (10 atoms, 9×9×9 k-mesh, spin-polarised): 6.0 min on 16 vCPUs (Intel Xeon).", "UppASD, classical Heisenberg Monte Carlo temperature scan with the model's ground state and spin waves (6 spins and 8,124 couplings per cell, supercells of some thousands of spins): 4.5 min on 4 vCPUs (AMD EPYC).", "Together these used 1.9 vCPU-hours."]}}